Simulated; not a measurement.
{"material": "amorphous Sn₈Se₈₁S₁₁", "family": "infrared chalcogenide glasses", "design": {"base": "Se", "second": "Sn", "second_percent": 8, "third": "S", "third_percent": 11, "fourth": null, "fourth_percent": 0}, "nominal_atomic_percent": {"S": 11.0, "Se": 81.0, "Sn": 8.0}, "method": "One cell of this glass, which learned potentials quenched from the melt and DFT then relaxed. One cell's values scatter about the glass's. The melts were cooled under a load, which was chosen to bring six trial glasses near their measured densities. So fast a quench leaves more disorder than a real glass has, and the composition may really crystallise or unmix. VASP then calculated the cells in r²SCAN+rVV10 at one k-point, without spin. A cell counts as relaxed if no force is over 0.15 eV/Å. A learned potential proposes how the ions follow a strain or a field, and directions in which it slides are pinned. That can leave one cell's modulus a fifth too high. The moduli are Voigt's averages, an upper bound. Neighbours are counted within 0.4 Å of the sum of their covalent radii but not across four-membered rings, and their means are over the atoms. The mean bond length averages each kind of bond's median. The formation energy is from the elements' crystals and molecules, whose runs had their own cutoff and k-meshes, with no correction. The electrons' responses are plain r²SCAN's. The spectrum is of independent electrons on a finer mesh, with the empty bands raised by HSE06's shift. Tauc's line is fitted where α is 100,000 to 400,000 per cm. The index is at 1550 nm, from that spectrum alone. The index leaves out the defects' absorption, below the Tauc gap or under 0.25 eV in r²SCAN. A nearly gapless cell's index can be a fifth from the others'.", "check_against_measurements": {"summary": "Against measurements on chalcogenide films and glasses, this method's mean error, and its root-mean-square error in a change, were: density 3% low and 4% (32 cases, and 1 with no value); Young's modulus 14% low and 20% (32 cases); index 7% high and 11% (18 cases); dielectric constant κ 4% high and 24% (8 cases, and 2 with no value); Tauc gap 22% low and 29% (27 cases). Over amorphous materials of all sorts, they were 1% high and 2% for 50 bond lengths, and 1% high and 13% for 53 coordination numbers. Between like materials the Tauc gap did no better than predicting no change. There were too few cases to judge dielectric constant κ. No formation energy or thermal conductivity was compared.", "properties": {"density": {"bar": "met", "least_change_taken_as_resolved": "10%"}, "Young's modulus": {"bar": "missed, with an error in a change of 20%, against a bar of 13% and 44% for predicting no change", "least_change_taken_as_resolved": "22%"}, "refractive index": {"bar": "missed, with an error in a change of 11%, against a bar of 3.5% and 22% for predicting no change", "least_change_taken_as_resolved": "13%"}, "mean bond length": {"bar": "missed, with an error in a change of 2.7% among films, against a bar of 2% and 22% for predicting no change", "least_change_taken_as_resolved": "4%"}, "mean coordination number": {"bar": "missed, with an error in a change of 13% (15% among films), against a bar of 10% and 69% for predicting no change", "least_change_taken_as_resolved": "17%"}}, "failed": {"Tauc gap, between like materials": "an error in a change of 29%, against a bar of 9% and 24% for predicting no change"}}, "atoms_in_the_cell": {"S": 11, "Se": 81, "Sn": 8}, "density_g_per_cm3": 4.124, "youngs_modulus_gpa": 12.484, "mean_coordination": 2.16, "mean_bond_length_angstrom": 2.393, "formation_energy_ev_per_atom": 0.0, "static_dielectric_constant": 7.86, "refractive_index": 2.565, "tauc_gap_ev": 1.504, "bulk_modulus_gpa": 10.186, "shear_modulus_gpa": 4.817, "electronic_dielectric_constant": 6.434, "hse06_gap_between_levels_at_gamma_ev": 1.922, "failures": [], "structure_from_the_learned_potential": {"cubic_cell_side_angstrom": 14.492, "positions_angstrom": {"S": [[4.707, 6.861, 13.993], [3.205, 9.023, 5.831], [3.98, 7.593, 10.609], [7.2, 5.742, 2.234], [10.158, 2.284, 11.389], [2.208, 3.844, 8.549], [1.649, 10.336, 5.799], [7.763, 9.672, 11.966], [10.344, 8.25, 7.076], [3.04, 2.084, 0.692], [4.117, 5.541, 0.887]], "Se": [[13.252, 0.335, 9.545], [2.872, 1.297, 11.681], [8.44, 7.475, 3.089], [1.135, 6.1, 12.044], [0.726, 10.198, 3.798], [14.305, 2.441, 2.794], [4.224, 12.619, 10.773], [12.837, 8.492, 10.969], [12.128, 1.032, 5.081], [9.295, 12.587, 13.972], [7.118, 0.099, 2.883], [8.082, 11.704, 11.207], [4.921, 9.276, 9.53], [10.695, 5.99, 13.426], [2.553, 4.076, 0.031], [14.128, 1.234, 6.276], [4.114, 12.53, 4.244], [1.149, 11.241, 13.333], [1.092, 5.821, 3.415], [0.689, 11.361, 9.171], [6.178, 13.103, 1.299], [11.725, 4.139, 14.426], [8.098, 1.206, 6.666], [7.151, 10.167, 6.018], [13.999, 6.76, 7.557], [8.516, 11.747, 4.9], [6.945, 2.028, 1.57], [5.508, 9.239, 2.224], [5.397, 14.015, 9.367], [6.801, 6.493, 13.203], [3.245, 5.32, 5.784], [0.007, 6.357, 14.179], [13.371, 10.996, 7.749], [9.655, 8.684, 11.361], [11.344, 11.756, 0.189], [0.877, 13.876, 5.529], [3.927, 10.335, 0.825], [2.247, 1.628, 8.184], [8.889, 2.048, 0.327], [2.102, 13.656, 11.078], [2.379, 9.611, 12.243], [14.438, 9.934, 0.54], [7.071, 0.883, 12.211], [6.46, 4.777, 4.001], [13.896, 0.152, 13.188], [7.31, 6.734, 8.699], [1.541, 7.141, 8.676], [11.176, 7.802, 0.366], [1.235, 7.999, 0.741], [8.849, 2.369, 4.777], [11.469, 11.735, 8.924], [11.087, 14.086, 6.622], [5.028, 3.689, 11.033], [0.438, 3.899, 4.547], [10.375, 3.398, 1.667], [4.139, 4.648, 7.969], [12.325, 0.72, 0.316], [1.62, 13.683, 1.349], [11.238, 0.996, 8.515], [4.139, 0.936, 13.605], [9.412, 4.311, 10.897], [12.744, 13.515, 11.456], [11.46, 9.585, 5.708], [9.349, 4.536, 5.6], [10.026, 10.246, 3.938], [6.241, 2.567, 7.261], [7.758, 11.481, 0.952], [11.901, 5.792, 3.661], [4.719, 13.293, 7.185], [12.093, 13.337, 1.739], [7.685, 11.254, 8.88], [10.582, 5.125, 9.0], [11.648, 4.722, 5.816], [3.833, 1.778, 4.009], [5.568, 7.979, 7.689], [6.803, 3.153, 12.59], [14.123, 4.554, 11.195], [8.769, 0.838, 10.498], [4.933, 6.485, 4.801], [13.65, 7.219, 3.899], [9.002, 8.403, 1.036]], "Sn": [[2.453, 11.618, 2.497], [1.587, 0.683, 3.43], [5.027, 10.198, 4.586], [5.929, 6.068, 10.805], [12.77, 6.237, 9.759], [4.174, 1.216, 6.48], [9.812, 9.756, 8.968], [0.762, 9.042, 10.272]]}}, "structure_relaxed_by_dft": {"cubic_cell_side_angstrom": 14.581, "positions_angstrom": {"S": [[4.768, 6.685, 14.273], [3.256, 9.298, 6.131], [4.049, 7.457, 10.921], [7.103, 5.362, 2.664], [10.383, 2.301, 11.444], [2.423, 3.544, 8.975], [1.741, 10.614, 5.787], [7.598, 9.535, 12.034], [10.381, 8.268, 7.394], [2.913, 1.933, 0.508], [4.154, 5.273, 0.992]], "Se": [[13.285, 0.483, 9.236], [3.092, 1.274, 11.626], [8.385, 7.082, 3.434], [1.093, 6.153, 12.079], [0.915, 10.168, 3.779], [14.522, 2.4, 2.652], [4.09, 12.616, 10.604], [12.842, 8.52, 11.057], [12.019, 0.809, 4.841], [10.16, 12.693, 13.485], [7.657, 14.34, 2.782], [7.503, 11.61, 11.379], [4.764, 9.164, 9.705], [10.355, 6.477, 13.788], [2.604, 3.994, 14.528], [13.999, 1.227, 6.005], [4.327, 12.562, 3.98], [0.996, 11.308, 13.321], [1.187, 5.797, 3.437], [0.585, 11.493, 9.258], [6.995, 12.753, 1.162], [11.614, 4.821, 0.292], [8.011, 1.268, 6.543], [7.2, 10.119, 6.0], [14.041, 6.757, 7.605], [8.691, 11.441, 4.729], [7.186, 1.742, 1.633], [4.855, 8.769, 2.473], [5.348, 14.042, 9.29], [6.895, 6.387, 13.561], [2.945, 5.418, 6.111], [0.045, 6.361, 14.254], [13.346, 11.092, 7.841], [9.721, 9.005, 11.649], [12.23, 12.73, 0.014], [0.886, 14.028, 5.509], [4.13, 10.285, 0.821], [2.029, 1.696, 7.719], [9.085, 2.104, 0.32], [2.069, 13.821, 11.028], [2.278, 9.682, 12.289], [14.497, 9.954, 0.516], [7.311, 0.89, 12.348], [6.284, 4.608, 4.516], [14.126, 0.844, 12.804], [7.48, 6.891, 9.019], [1.488, 7.332, 8.684], [10.385, 8.333, 0.641], [1.239, 8.051, 0.694], [8.796, 2.63, 4.812], [11.452, 11.87, 9.006], [10.961, 14.148, 6.56], [5.287, 3.685, 11.133], [0.549, 3.823, 4.452], [10.348, 3.546, 1.788], [4.068, 4.667, 8.171], [12.598, 1.747, 14.275], [1.576, 13.636, 1.254], [11.187, 1.112, 8.31], [4.222, 0.887, 13.617], [9.62, 4.363, 11.189], [12.927, 14.011, 11.331], [11.568, 9.441, 5.943], [9.443, 4.659, 5.873], [10.182, 9.755, 4.07], [6.141, 2.58, 7.314], [8.874, 11.551, 0.537], [12.078, 5.572, 3.778], [4.858, 13.367, 7.05], [12.355, 0.027, 1.365], [7.622, 11.255, 9.024], [10.568, 5.235, 9.2], [11.768, 4.697, 6.026], [3.939, 1.679, 3.877], [5.594, 7.891, 7.94], [6.944, 3.145, 12.813], [14.152, 4.594, 11.274], [8.893, 0.956, 10.554], [4.669, 6.4, 4.985], [13.712, 7.128, 3.828], [8.206, 8.462, 1.567]], "Sn": [[2.55, 11.595, 2.371], [1.668, 0.601, 3.316], [5.016, 10.212, 4.633], [6.102, 6.103, 11.097], [12.833, 6.27, 9.819], [4.181, 1.18, 6.389], [9.83, 9.88, 9.198], [0.643, 9.156, 10.311]]}}, "run_times": ["melt and quench on a learned NEP in LAMMPS, and an anneal on PET-MAD-S 1.6, 6 runs (100 atoms): 973 to 1,183 s each on 4 vCPUs (AMD EPYC).", "r²SCAN+rVV10 relaxation in VASP, 6 runs (100 atoms): 685 to 1,681 s each on 16 vCPUs (AMD EPYC).", "r²SCAN response to a field in VASP, 3 runs (100 atoms): 3,205 to 6,266 s each on 16 vCPUs (AMD EPYC).", "r²SCAN+rVV10 force constants in VASP, 3 runs (100 atoms): 726 to 1,094 s each on 16 vCPUs (AMD EPYC).", "r²SCAN+rVV10 elastic constants in VASP, 6 runs (100 atoms): 1,009 to 1,788 s each on 16 vCPUs (AMD EPYC).", "HSE06 levels in VASP, 4 runs (100 atoms): 228 to 459 s each on 16 vCPUs (AMD EPYC).", "r²SCAN optical spectrum in VASP, 4 runs (100 atoms): 558 to 880 s each on 16 vCPUs (AMD EPYC).", "r²SCAN response to a field in VASP, with no result: 137 s on 16 vCPUs (AMD EPYC)."]}